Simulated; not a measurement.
{"formula": "RbLaNb2O7", "space_group": "Imma", "property": "elastic stiffness", "method": {"name": "r²SCAN, from the stresses under small strains with the atoms relaxed, at 0 K", "program": "dft", "known_error": "In our tests of r²SCAN on semiconductors and insulators without moments, the bulk modulus was typically 6% from the measured one (167 crystals), and the shear modulus 4%, mostly too high (57)."}, "notes": ["The remaining notes are on the crystal's structure and ground state.", "The gap in r²SCAN is typically 20 to 30% too narrow, by our tests."], "caution": "Some of these results are doubtful; see the notes after them.", "structure": {"cell": {"a": 5.481, "b": 22.207, "c": 5.519}, "sites": [["Rb", "4a", 0, 0, 0], ["La", "4e", 0, 0.25, 0.013], ["Nb", "8h", 0, 0.1468, 0.5045], ["O", "4e", 0, 0.25, 0.4395], ["O", "8g", 0.25, 0.1559, 0.25], ["O", "8g", 0.25, 0.6748, 0.25], ["O", "8h", 0, 0.068, 0.5495]], "relaxed_in": "r²SCAN", "starting_structure": "a calculated one from the Materials Project"}, "values": {"bulk_modulus_GPa": null, "shear_modulus_GPa": null, "young_modulus_GPa": null, "poisson_ratio": null, "elastically_stable": null, "elastic_constants_GPa": null, "density_g_per_cm3": 5.16}, "ground_state": {"method": "r²SCAN", "program": "dft", "energy_above_hull_meV_per_atom": 11, "magnetic_order": "none"}, "notes_on_the_results": {"notes": ["A strain of about 1% moves atoms by up to 0.33 Å, too far for the stresses to be taken as linear in it, so there are no reliable elastic constants. The crystal is very soft along that motion, or unstable. Atoms of the site O2, counting that element's sites in the structure's order, move furthest, one of them roughly along [101], under the strain ε₃ = −1%, ε₆ = +1.5% (x along a and y in the plane of a and b).", "A linear fit to the stresses all the same gives, in GPa, C₁₁ = 193, C₁₂ = 47.4, C₁₃ = 54.7, C₂₂ = 91.0, C₂₃ = 49.8, C₃₃ = 168, C₄₄ = 24.7, C₅₅ = 81.8, C₆₆ = 2.7 (atoms relaxed under strains of about 1%, x along a and y in the plane of a and b). Hill's mean of those gives a bulk modulus of 79.3 GPa and a shear modulus of 26.2 GPa. These numbers may be far off, and don't count as results."]}, "run_times": {"this_property": ["r²SCAN relaxation in a fixed cell for the elastic constants, 6 runs (22 atoms, 64 k-points): from 22 s (5 steps) to 42 s (7 steps) on 16 vCPUs (AMD EPYC), summing to 3.0 min."]}}